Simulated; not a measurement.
{"formula": "Sc3In2Al", "space_group": "P4/mmm", "property": "magnetic moments under pressure", "method": {"name": "r²SCAN, from cells of slightly less and more volume with the shape and atoms relaxed, at 0 K", "program": "dft", "known_error": "In our tests of r²SCAN on three strongly magnetic metals, the net moment's fall with pressure was within 12% of the measured one in two of them, but three times too small in YFe₂, and in 29 crystals whose d ln m/d ln V was 1 or more, another meta-GGA found no magnetic order in half, and typically differed by a factor of two in the rest."}, "notes": ["The remaining notes are on the crystal's structure and ground state.", "r²SCAN can give a metal moments that are too large, or that the real one lacks, and can choose the wrong order."], "caution": "The crystal's structure or ground state is in some doubt; see the notes after the results.", "values": {"log_moment_slope_with_log_volume": 0.58, "hydrostatic_bulk_modulus_GPa": 73.5}, "structure": {"cell": {"a": 3.152, "c": 12.867}, "sites": [["Sc", "1a", 0, 0, 0], ["Sc", "2g", 0, 0, 0.3447], ["In", "2h", 0.5, 0.5, 0.1712], ["Al", "1d", 0.5, 0.5, 0.5]], "relaxed_in": "r²SCAN", "starting_structure": "a calculated one from the Alexandria database"}, "ground_state": {"method": "r²SCAN", "program": "dft", "energy_above_hull_meV_per_atom": 7, "magnetic_order": "antiferromagnetic", "kind_of_order_is_decided_in_this_method": false}, "notes_on_the_results": {"notes": ["With 2% less and more volume (steps of 0.02 in ln V), and the shape and atoms relaxed, in the same magnetic order, the pressure changes by +1.53 and −1.41 GPa, which is a bulk modulus of 73.5 GPa. Each 1% of volume changes a by 0.37% and c by 0.26%.", "The integral of the spin density's size, which is 0.25 μB per atom, changes by −1.20% when squeezed and by +1.13% when stretched, so d ln m/d ln V is 0.58.", "The remaining notes are on the crystal's structure and ground state.", "The magnetic order is undecided, since the lowest states are too close to rank with confidence."]}, "run_times": {"this_property": ["r²SCAN relaxation in a fixed cell, 5 runs (12 atoms, 338 k-points, spin-polarised): from 14 s (1 step) to 35 s (2 steps) on 16 vCPUs (Intel Xeon), summing to 2.0 min."]}}